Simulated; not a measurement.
{"formula": "Hf2RhGa2", "space_group": "P4/mbm", "property": "optical response and colour of a metal", "method": {"name": "r²SCAN", "program": "dft", "known_error": "In our tests on 21 metals, its reflectance near 633 nm missed the measured one by 4 percentage points in the median, but by 19 to 28 in copper, TiN and AuAl₂, and in an earlier test by 38 in VN."}, "notes": ["The spectrum is that of independent particles, without local fields or spin–orbit coupling. The free electrons' damping isn't calculated, but taken as 0.1 eV. The transitions between bands are smeared by 0.1 eV, and their lifetimes, which would smooth peaks and dips, are left out.", "A reflectance is a flat surface's at normal incidence, and the colour is that of its mirror reflection in daylight. They and ε are means over polarisations. The film is free-standing and has that mean ε, and the sunlight is AM1.5G. The sphere is far smaller than the wavelength, and a value for a range is a mean over photon energy. The dip is the lowest clear local minimum from 390 to 750 nm, and its place is only rough.", "The lowest plasmon is taken as the first energy at which ε₁ rises through zero with an ε₂ under 2, or under 5 if that zero is sharp. The strongest peak of energy loss can lie far higher. Over 8 eV ε₁ often grazes zero, so the plasmon can be many eV wide, and another zero could have counted. Its energy hasn't been tested against measurement."], "values": {"unscreened_plasma_energy_of_free_electrons_eV": 3.12, "least_unscreened_plasma_energy_over_polarisations_eV": 2.63, "polarisation_of_plasmon_and_onset": "along c", "lowest_plasmon_eV": 16.36, "interband_onset_eV": null, "reflectance_percent": {"450 nm": 51, "550 nm": 46, "633 nm": 46, "650 nm": 46}, "permittivity_at_633_nm": {"ε1": 7.6, "ε2": 17}, "dip_in_reflectance": {"wavelength_nm": 580, "reflectance_percent": 45}, "interband_ε2": {"0.5 eV": 36, "0.75 eV": 30, "1 eV": 28, "1.25 eV": 23, "1.5 eV": 21, "2 eV": 17, "3 eV": 15, "5 eV": 8.1}, "colour_CIELAB": {"L*": 74, "a*": 0, "b*": -4, "C*": 4}, "sunlight_absorbed_by_an_opaque_piece_percent": 48, "daylight_through_a_10_nm_film_percent": 23, "width_of_hyperbolic_range_eV": 0.0, "absorption_of_a_small_sphere_in_water_um2_per_um3": {"400 to 700 nm": 12, "700 to 1350 nm": 5.5}, "mean_interband_ε2_from_800_to_2500_nm": 27}, "structure": {"cell": {"a": 6.545, "c": 3.996}, "sites": [["Hf", "4g", 0.172, 0.672, 0], ["Rh", "2b", 0, 0, 0.5], ["Ga", "4h", 0.366, 0.866, 0.5]], "relaxed_in": "r²SCAN", "starting_structure": "a calculated one from the Alexandria database"}, "ground_state": {"method": "r²SCAN", "program": "dft", "energy_above_hull_meV_per_atom": 32, "magnetic_order": "none"}, "notes_on_the_results": {"notes": ["The free electrons' plasma energy is 3.12 eV (2.6 across c and 3.9 along c). The plasmon is given for light polarised along c, where the crystal conducts best. That polarisation's ε₁ first rises through zero at 1.90 eV, but with an ε₂ of 9.3 that is too damped to count as a plasmon. The lowest zero that is sharp, or has little loss, is the plasmon at 16.36 eV.", "Up to 8 eV, the mean ε₂ of the transitions between bands has local peaks of 23 at 2.5 eV and 11 at 6.9 eV. For light polarised along c, the ε₂ of the transitions between bands is already over 1 at 0.3 eV, the lowest energy that is looked at, so no onset is given. A clear window, in which it stays under 1 just above the plasmon, is looked for only where the plasmon lies under 5 eV.", "At 633 nm, by axis, ε is 11 + 21i across c and 0.92 + 8.9i along c. Depending on the polarisation, it reflects 49% across c and 38% along c, a contrast of 11 points.", "The absorption of a small sphere of it in water has no strong, clear peak between 0.5 and 5 eV, but rises to 59 μm² per μm³ by 5 eV. The sphere's plasmon needs ε₁ near −3.5 and a small ε₂.", "From 2.57 eV to 4.49 eV, ε₁ is negative for one polarisation and positive for another, and that is the widest of several such stretches. But to count as hyperbolic it has to be larger in size than ε₂ in both, and no such range is 0.05 eV wide. Within that stretch it comes nearest at 2.80 eV, where ε is −4.3 + 19i across c and 8.0 + 9.6i along c."]}, "run_times": {"this_property": ["r²SCAN single point with independent-particle optics (10 atoms, 350 k-points, 175-point k-mesh for the optics, 178 bands, k·p interpolation between the k-points): 75 s on 4 vCPUs (AMD EPYC)."]}}